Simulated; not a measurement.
{"formula": "Ti6Sn2Si", "space_group": "P-62m", "property": "relaxed structure and formation energy", "method": {"name": "r²SCAN", "program": "dft", "known_error": "On alloys and other crystals with few anions or none in our tests, it missed measured formation enthalpies by 0.05 eV per atom and volumes by 1.5% on average. Its competing phases and elements may have used one too. Put on one zero, their energies agreed within 0.13 meV per atom in nine of ten, but about one magnetic run in fifty ended in another state."}, "notes": ["A learned potential took the relaxation's first steps, and DFT finished it. No distortion of lower symmetry was looked for, except any that an order of spins or orbitals brings, so the crystal may be unstable against one.", "The values with spin–orbit coupling rest on a further run, with no atom moved. All the others leave it out.", "The hull is built from a list of measured and predicted phases of these elements, in the same method. Most of those were relaxed by a learned potential and then loosely by DFT, which in a few left the potential's cell as it was.", "In our tests the cohesive energies of 22 transition metals missed by 0.4 eV per atom on average, and a compound carries its elements' errors in proportion.", "The states at the Fermi level are averaged over about 0.1 eV.", "A label such as Ti1 counts that element's sites, in the structure's order.", "Our list of phases has no other structure of this formula, so none was compared.", "r²SCAN puts grey tin, the reference for Sn, about 0.1 eV per atom too far below white tin, the metal (against the real difference in Mehl et al., arXiv:2010.07168). So a metal's formation energy can be about 0.1 eV too high for each Sn atom, as our fit to measured intermetallics also finds, with a wide scatter. That changes its energy above the hull only where elemental Sn is a competing phase."], "values": {"formation_energy_eV_per_atom": -0.506, "energy_above_hull_meV_per_atom": 7, "cohesive_energy_eV_per_atom": 4.87, "band_gap_eV": 0.0, "states_at_fermi_level_per_eV_per_atom": 0.5, "unenhanced_sommerfeld_coefficient_mJ_per_K2_per_mol_of_atoms": 1.17, "density_g_per_cm3": 5.7, "volume_Å3_per_atom": 17.88, "magnetic_order": "none", "formation_energy_with_spin_orbit_eV_per_atom": -0.507, "band_gap_with_spin_orbit_eV": 0.0, "states_at_fermi_level_with_spin_orbit_per_eV_per_atom": 0.5, "dimensions_of_bonding": 3, "is_polar": false, "nearest_neighbours_Å": {"Ti–Si": 2.49, "Ti–Sn": 2.79}, "neighbours": {"Ti1": "2 Si at 2.49 Å (93° apart), 2 Sn at 2.79 Å and 8 Ti (2 at 2.98, 4 at 3.00 and 2 at 3.27 Å)", "Ti2": "1 Si at 2.73 Å, 4 Sn at 2.88 Å and 6 Ti (4 at 3.00 and 2 at 3.27 Å)", "Sn": "9 Ti (3 at 2.79 and 6 at 2.88 Å)", "Si": "9 Ti (6 at 2.49 and 3 at 2.73 Å) [tricapped trigonal prism]"}, "shortest_distances_of_other_pairs_Å": {"Sn–Sn": 3.61, "Si–Si": 3.61}, "lowest_mixture_of_other_formulas": [{"formula": "Ti5Sn2Si", "space_group": "I4/mcm", "share_of_atoms": 0.556, "formation_energy_eV_per_atom": -0.557, "structure_is_from": "our own calculations"}, {"formula": "Ti3Sn", "space_group": "Pm-3n", "share_of_atoms": 0.333, "formation_energy_eV_per_atom": -0.344, "structure_is_by_analogy": true}, {"formula": "Ti5Si3", "space_group": "P6_3/mcm", "share_of_atoms": 0.111, "formation_energy_eV_per_atom": -0.802, "structure_is_from": "the Materials Project"}], "energy_above_that_mixture_meV_per_atom": 7}, "structure": {"cell": {"a": 7.176, "c": 3.608}, "sites": [["Ti", "3f", 0.2395, 0, 0], ["Ti", "3g", 0.6195, 0, 0.5], ["Sn", "2c", "1/3", "2/3", 0], ["Si", "1b", 0, 0, 0.5]], "relaxed_in": "r²SCAN", "before_relaxation": {"source": "a calculated one from the Open Quantum Materials Database", "space_group": "P-62m", "cell": {"a": 7.2, "c": 3.597}, "sites": [["Ti", "3f", 0.2401, 0, 0], ["Ti", "3g", 0.6217, 0, 0.5], ["Sn", "2c", "1/3", "2/3", 0], ["Si", "1b", 0, 0, 0.5]]}}, "notes_on_the_results": {"notes": ["The formation energy is relative to ω-Ti (lower in r²SCAN than its usual form), grey Sn and diamond Si.", "The relaxed crystal is itself among the listed phases, one from OQMD.", "No lower state came from starting with parallel or opposed spins."]}, "run_times": {"relaxation_and_ground_state": ["The learned potential PET-MAD, first guess at the structure, which DFT may not use (9 atoms): 10 s on 4 vCPUs (Intel Xeon).", "r²SCAN single point, 9 runs: from 14 s (9 atoms, 250 k-points, light settings) to 40 s (18 atoms, 5×5×5 k-mesh, spin-polarised, light settings) on 4 vCPUs (AMD EPYC), summing to 3.8 min.", "r²SCAN single point, 3 runs (18 atoms, 180 k-points, spin-polarised, light settings): 40 to 56 s each on 16 vCPUs (AMD EPYC), summing to 2.3 min.", "r²SCAN relaxation (9 atoms, 275 k-points, 6 steps): 28 s on 4 vCPUs (AMD EPYC).", "r²SCAN single point with band energies (9 atoms, 396 k-points, bands at 132 k-points): 12 s on 16 vCPUs (AMD EPYC).", "r²SCAN single point with density of states (9 atoms, 128 k-points, 1,024-point k-mesh for the density of states): 20 s on 4 vCPUs (AMD EPYC).", "r²SCAN+SOC single point with density of states (9 atoms, 128 k-points, 1,024-point k-mesh for the density of states): 25 s on 16 vCPUs (AMD EPYC).", "Together these used 65 vCPU-minutes."]}}